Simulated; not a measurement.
{"property": "capture of carriers at a defect's level", "host": "4H-SiC", "formula": "SiC", "space_group": "P6_3mc", "defect": "an interstitial Ti", "symbol": "Ti_i", "level": "(+3/+2)", "series": ["Capture at the levels of Ti_i in 4H-SiC", "Capture at the (+3/+2) level of Ti_i in 4H-SiC, alone and with a neighbouring defect", "Capture at the (+3/+2) level of interstitials in 4H-SiC", "Capture at the (+3/+2) level of interstitial Ti, in several hosts"], "method": "Every value is calculated by DFT, and not measured, in our plane-wave PAW DFT code. Each is under its method's name: the screened hybrid HSE06; DD-r²SCAN, which is r²SCAN with a share of 1/ε∞ = 0.151 of unscreened exact exchange; the middle-range hybrid HISS; or plain r²SCAN, whose gap is too narrow. The cell has 160 sites, on r²SCAN's lattice, with a shifted 2×2×2 k-mesh and smooth cutoffs centred on 390 eV (HSE06, DD-r²SCAN, HISS and r²SCAN). Each charge's start came from a search of many sites, shapes and spins in r²SCAN and HSE06. HSE06 relaxed those starts. To find two states that a downhill path joins, one charge's structure is then given the other charge and relaxed. Each method relaxed both states at those spins, and followed each along the line through the minima, with closed shells kept unpolarised. Lower electronic states were searched for at both minima's structures, and not at the other points. The points take a looser SCF tolerance than the default, which moved a test's energy by under 0.2 meV. Where the carrier leaves its orbital on the defect, the difference of the two curves is extended as a straight line. Levels have Kumagai and Oba's correction (Phys. Rev. B 89, 195205), and count from that method's own band edges. The ions beyond the cell are added, as a second vibration that a point charge displaces, to the relaxation energies, Huang–Rhys factors, light, barriers and cross-sections. Cross-sections follow Alkauskas, Yan and Van de Walle (Phys. Rev. B 90, 075202), on each method's anharmonic curves. All take HSE06's electron–phonon coupling with the bands within 26 meV of the edge, uncorrected for the cell's charge, and a point charge's Sommerfeld factor at HSE06's harmonic mean mass. That analysis is by our own code. There is no spin–orbit coupling, dispersion term, vibrational entropy or narrowing of the gap by vibrations.", "lab_check": {"result": "This kind missed most of the marks that were set before it was compared with measurements. Only its levels passed. The figures are HSE06's, mostly for Si, Ge and GaN, and no gate oxide or silicon nitride was checked.", "levels": "Passed in HSE06 and DD-r²SCAN, and missed in the other two. 55 of 57 were found, and missed by 0.13 eV on average (10% of the gap), and by up to 0.67. DD-r²SCAN's missed by 0.13, HISS's by 0.18 and r²SCAN's by 0.28. Differences within a host missed by 0.14 eV, which is 90% of their mean size, though those over 0.2 eV had the right sign in 93% of pairs. The only three in oxides (Ga₂O₃ and ZnO) were all about 0.4 eV too shallow (34 to 71% of their depth). HSE06's gaps of GaN and AlN are 8% too narrow, and the other hybrids' 5 to 16% too wide. Oxides' gaps may be further off.", "relaxation_energies": "Missed. 20 were too large by 0.17 eV on average (53% of the measured mean), as an offset and not a factor, and the other hybrids' were larger still. In GaN about 0.07 eV of that comes from how the measured ones are defined. Changes within a host were good to 28%, and those over 0.1 eV had the right sign in 96% of pairs. Ten phonon energies were 37% too low, largely as they leave out the ions beyond the cell.", "light": "Missed. All 16 energies were too low, by 0.45 eV on average (17%; DD-r²SCAN's missed by 12% and HISS's by 11%) and by up to 1.3 in ZnO, though changes over 0.2 eV within a host all had the right sign. Ten widths in GaN were within 11% on average, but their order was unreliable.", "cross_sections": "Missed badly. 30 of 44 got a value. The 16 that release under three times their relaxation energy were off by a median factor of 10, and by up to 10⁵. The other 14 were off by a median factor of about 6,000, and by up to 10¹⁰ or more, nearly all too low, as were all 7 at attractive centres.", "barriers": "Missed. The cross-sections' own had a value for only 11, which missed by 0.02 eV on average, or as much as their size. Of the 16 classical barriers on the curves, 8 were under 0.1 eV, and the rest were 0.12 to 2.3 eV. So a high barrier or a small cross-section here doesn't show that the real capture is slow."}, "known_error": "A random sample, of 69 levels of 25 defects, was repeated in HSE06 in a cell about twice as large, at one k-point. In gaps over 2 eV the levels moved by 0.3% of the gap on average, the relaxation energies by 1.5% of their mean and the barriers by 5% of theirs. In narrower gaps those were 1.3%, 7% and 27%, the last mostly in a few cases. Cross-sections typically moved under twofold, but at worst by over 10⁵ (in Ge). By the later, fuller set of those repeats, about one in nine distances between the minima, and one in seven Huang–Rhys factors, moved by 10% or more. Searching 26 crossings in all coordinates changed their barriers by about 20% of their mean, and lowered 5 by over 0.1 eV. In a small cell, VASP's HSE06 repeated 172 sums of the two relaxation energies to 0.3% of their mean in the wider gaps, and to 0.5% in the narrower. In one more it ended in another electronic state, and was 55% higher. A barrier that rests on an extended curve is rough. Searching 47 defects again, with three times the random moves, found a state that was over 0.1 eV lower at 5 of their 154 stable charges (3%), all in oxides.", "definitions": "Q is the mass-weighted distance along the straight line from the higher charge's minimum (x = 0) to the lower's (x = 1). A charge's relaxation energy is its energy at the other's structure above its own minimum. Its phonon energy is from the cell's curvature along Q about that minimum, and its Huang–Rhys factor counts the phonons in its relaxation. A barrier on the curves is the least classical energy at which the two states meet, with the carrier at its band's edge. Tunnelling or a crossing off the line can make a real activation energy far lower, and a repulsive centre's field adds to it. Marcus's is (released − λ)²/4λ, for the mean relaxation energy λ, where the two are within twofold. A capture is inverted if it releases more than the final charge's relaxation energy. Light's energies are vertical ones, between the level and that band's edge. They're given where they lie in the gap and both charges keep the carrier on the defect, and don't show that it glows. A width is at half height, for a Gaussian. It takes one vibration along the line for all those in the cell, and so is narrower than they would give wherever soft and stiff ones both take part. A cross-section is for direct capture by many phonons alone, into one final structure, and is the coefficient over √(3kT/m), with the density-of-states mass. It leaves out capture through excited or hydrogen-like states, other vibrations, Auger capture and light, so a real one can be far larger. The carrier is taken to be in its band, though many oxides trap holes by themselves. A host's atom between the sites, with an empty site beside it, has sometimes just swung aside by about 1 Å, with its bonds whole. A small v is a vacancy.", "notes_with_values_in_HSE06_unless_they_name_another_method": ["Some of these results are doubtful; see the notes after them."], "band_gap_eV": {"HSE06": 3.14, "DD-r²SCAN": 3.5, "HISS": 3.68, "r²SCAN": 2.61}, "level_above_valence_band_eV": {"HSE06": 0.75, "DD-r²SCAN": 0.79, "HISS": 0.9, "r²SCAN": 0.38}, "distance_between_the_minima_u½Å": {"HSE06": 1.09, "DD-r²SCAN": 1.04, "HISS": 1.11, "r²SCAN": 0.97}, "longest_move_of_an_atom_Å": {"HSE06": 0.12, "DD-r²SCAN": 0.11, "HISS": 0.12, "r²SCAN": 0.1}, "part_of_each_relaxation_energy_from_ions_beyond_the_cell_eV": 0.09, "states": [{"charge": 3, "net_spin_μB": 1, "structure_in_HSE06": "One Ti lies between the sites, with 6 C at 1.96 to 2.42 Å and 6 Si at 2.23 to 2.54 Å. Only an atom's twelve nearest neighbours are counted, and others may be as near as the last.", "relaxation_energy_eV": {"HSE06": 0.38, "DD-r²SCAN": 0.38, "HISS": 0.42, "r²SCAN": 0.33}, "phonon_energy_meV": {"HSE06": 46, "DD-r²SCAN": 48, "HISS": 49, "r²SCAN": 47}, "Huang_Rhys_factor": {"HSE06": 7.1, "DD-r²SCAN": 6.7, "HISS": 7.6, "r²SCAN": 5.9}}, {"charge": 2, "net_spin_μB": 2, "structure_in_HSE06": "One Ti lies between the sites, with 6 C at 2.09 to 2.34 Å and 6 Si at 2.22 to 2.53 Å. Only an atom's twelve nearest neighbours are counted, and others may be as near as the last.", "relaxation_energy_eV": {"HSE06": 0.45, "DD-r²SCAN": 0.44, "HISS": 0.5, "r²SCAN": 0.39}, "phonon_energy_meV": {"HSE06": 51, "DD-r²SCAN": 53, "HISS": 54, "r²SCAN": 52}, "Huang_Rhys_factor": {"HSE06": 7.7, "DD-r²SCAN": 7.4, "HISS": 8.4, "r²SCAN": 6.4}}], "electron_capture": {"reaction": "Ti_i(+3) + e⁻ → Ti_i(+2)", "centre": "attractive", "energy_released_eV": {"HSE06": 2.39, "DD-r²SCAN": 2.71, "HISS": 2.78, "r²SCAN": 2.22}, "barrier_rests_on_an_extended_curve_in": "HSE06, DD-r²SCAN, HISS and r²SCAN", "barrier_on_the_curves_eV": {"DD-r²SCAN": "over 2.5", "HISS": "over 2.5"}, "Marcus's_barrier_eV": {"HSE06": 2.37, "DD-r²SCAN": "over 2.5", "HISS": "over 2.5", "r²SCAN": 2.41}, "emitted_light_eV": {"HSE06": 1.95, "DD-r²SCAN": 2.27, "HISS": 2.28, "r²SCAN": 1.84}, "its_width_at_0_K_eV": {"HSE06": 0.4, "DD-r²SCAN": 0.41, "HISS": 0.43, "r²SCAN": 0.39}, "absorbed_light_that_frees_the_carrier_eV": {"HSE06": 2.77, "DD-r²SCAN": 3.09, "HISS": 3.2, "r²SCAN": 2.56}, "doubts_on_the_cross_section": "In HSE06 the capture releases over three times its relaxation energy, where one vibration gives far too little, and other routes usually take over. An attractive centre often captures much faster through its hydrogen-like states.", "direct_multiphonon_cross_section_at_300_K_cm²": {"HSE06": "under 1e-24", "DD-r²SCAN": "under 1e-24", "HISS": "under 1e-24", "r²SCAN": "under 1e-24"}, "in_HSE06": {"coupling_eV_per_u½Å": 0.015, "coupling_taken_at": "Ti_i(+3)", "Sommerfeld_factor_at_300_K": 28.0}}, "hole_capture": {"reaction": "Ti_i(+2) + h⁺ → Ti_i(+3)", "centre": "repulsive", "energy_released_eV": {"HSE06": 0.75, "DD-r²SCAN": 0.79, "HISS": 0.9, "r²SCAN": 0.38}, "barrier_rests_on_an_extended_curve_in": "HSE06, DD-r²SCAN, HISS and r²SCAN", "barrier_on_the_curves_eV": {"HSE06": 0.09, "r²SCAN": 0.0}, "Marcus's_barrier_eV": {"HSE06": 0.07, "DD-r²SCAN": 0.09, "HISS": 0.11, "r²SCAN": 0.0}, "emitted_light_eV": {"HSE06": 0.37, "DD-r²SCAN": 0.41, "HISS": 0.48, "r²SCAN": 0.05}, "absorbed_light_that_frees_the_carrier_eV": {"HSE06": 1.19, "DD-r²SCAN": 1.23, "HISS": 1.4, "r²SCAN": 0.77}, "doubts_on_the_cross_section": "A point charge overstates the repulsion of so heavy or weakly screened a carrier.", "direct_multiphonon_cross_section_at_300_K_cm²": {"HSE06": 1.2e-20, "DD-r²SCAN": 7.6e-21, "HISS": 5.1e-21, "r²SCAN": 4.8e-20}, "its_range_among_the_hybrids_in_decades": 0.4, "in_HSE06": {"coupling_eV_per_u½Å": 0.023, "coupling_taken_at": "Ti_i(+3)", "Sommerfeld_factor_at_300_K": 2.2e-05, "coefficient_at_300_K_cm³_per_s": 1.1e-13, "cross_section_cm²": {"150 K": 3.8e-22, "450 K": 6.8e-20}, "its_activation_energy_near_300_K_eV": 0.12}}, "agreement_between_methods": {"the_level_lies": {"in the gap's lower half": "HSE06, DD-r²SCAN, HISS and r²SCAN"}, "the_lower_barrier_on_the_curves_is": {"the hole's": "HSE06, DD-r²SCAN, HISS and r²SCAN"}, "the_electron's_capture_is": {"inverted": "HSE06, DD-r²SCAN, HISS and r²SCAN"}, "the_hole's_capture_is": {"inverted": "HSE06, DD-r²SCAN, HISS and r²SCAN"}, "range_of_λ_among_the_hybrids_as_percent_of_its_mean": 12}, "atoms_in_HSE06": {"orbital_that_takes_the_carrier": "By Löwdin's projections at x = 0.5 and one k-point, which can make like atoms differ, it has 57% on Ti1 (mostly d), 7% on C1 (mostly p), 6% on C2 (mostly p) and 5% on C3 (mostly p), and 2% on the half of the atoms that is furthest from the defect.", "bonds_and_near_distances_that_change_most_Å_from_+3_to_+2": ["C1–Ti1 1.964 → 2.095", "C6–Ti1 2.420 → 2.336", "Si3–Ti1 2.305 → 2.223", "Si2–Ti1 2.305 → 2.223", "Si1–C1 2.125 → 2.049", "Si4–C1 2.009 → 1.963"], "columns": "atom | place at x = 0, in Å from the defect's middle | move to x = 1, in Å | moments at x = 0 and 1, in μB | Bader charges likewise", "nearest_atoms": ["Ti1 | 0.00 0.00 0.00 | -0.07 -0.04 -0.09 | 0.59 1.07 | 1.46 1.22", "C1 | 1.50 0.86 0.93 | 0.01 0.01 0.01 | 0.01 0.08 | -2.54 -2.73", "C2 | -1.64 0.86 0.92 | -0.01 0.01 0.03 | 0.05 0.08 | -2.68 -2.73", "C3 | -0.08 -1.85 0.92 | 0.01 -0.01 0.03 | 0.05 0.08 | -2.68 -2.73", "Si1 | 1.64 0.94 -1.19 | 0.01 0.01 0.09 | 0.04 0.06 | 2.71 2.70", "Si2 | -1.78 0.95 -1.11 | 0.00 0.00 0.01 | 0.02 0.06 | 2.75 2.70", "Si3 | -0.07 -2.02 -1.11 | 0.00 0.00 0.01 | 0.02 0.06 | 2.75 2.70", "C4 | -0.08 1.73 -1.59 | 0.01 0.01 -0.01 | 0.02 0.03 | -2.75 -2.76", "C5 | 1.46 -0.93 -1.59 | 0.02 0.00 -0.01 | 0.01 0.03 | -2.76 -2.76", "C6 | -1.58 -0.91 -1.58 | -0.02 -0.01 -0.01 | 0.00 0.03 | -2.76 -2.76", "Si4 | 1.57 -1.01 1.64 | -0.02 0.04 -0.03 | 0.01 0.04 | 2.79 2.81"]}, "curves_in_HSE06": {"columns": "x | Q in u½Å | the cell's energy in eV above its own minimum, of Ti_i(+3) | of Ti_i(+2). Brackets mark a point that the curve leaves out, as one charge's electrons are changing their state there or before it, and a dash one that wasn't obtained.", "points": ["-2.59 | -2.82 | 2.626 | –", "-1.97 | -2.15 | 1.426 | (2.718)", "-1.35 | -1.47 | 0.627 | 1.914", "-0.69 | -0.75 | 0.151 | 0.992", "0.00 | 0.00 | 0.000 | 0.357", "0.25 | 0.27 | 0.019 | 0.203", "0.50 | 0.55 | 0.074 | 0.091", "0.75 | 0.82 | 0.166 | 0.023", "1.00 | 1.09 | (0.292) | 0.000", "1.62 | 1.76 | (0.704) | 0.146", "2.24 | 2.45 | – | 0.608", "2.87 | 3.14 | – | 1.405", "3.53 | 3.86 | – | 2.599"]}, "host_crystal": {"primitive_cell_Å": ["3.0779 0.0000 0.0000", "-1.5390 2.6655 0.0000", "0.0000 0.0000 10.0772"], "supercell_matrix": [[0, 4, 0], [2, -1, -1], [-5, -2, 0]], "nearest_image_Å": 12.3, "means_over_directions_in_r²SCAN": {"optical_permittivity": 6.64, "static_permittivity": 10.0, "mean_longitudinal_optical_phonon_meV": 121}, "masses_of_one_band_and_valley_in_HSE06": {"electron": {"density_of_states": 0.35, "harmonic_mean": 0.34}, "hole": {"density_of_states": 1.6, "harmonic_mean": 0.68}}}, "notes_on_the_results": {"notes_with_values_in_HSE06_unless_they_name_another_method": ["In HSE06, DD-r²SCAN, HISS and r²SCAN the carrier changes its orbital on the defect between the minima. The curves keep to one orbital, so barriers beyond that change are less sure."]}, "run_times": ["HSE06 relaxation and search for lower electronic states in our DFT code, 3 runs (161 atoms): 25 to 35 s each on one H100.", "HSE06 in our DFT code: both charges' relaxations, the points of both curves, and the searches for lower electronic states (161 atoms): 238 s on one H100.", "HSE06 relaxation of the perfect supercell, and band edges in the primitive cell, in our DFT code (160 atoms): 12 s on one H200.", "HSE06 electron–phonon couplings with the band edges in our DFT code (161 atoms): 149 s on one H100.", "DD-r²SCAN in our DFT code: both charges' relaxations, the points of both curves, and the searches for lower electronic states (161 atoms): 326 s on one H100.", "DD-r²SCAN relaxation of the perfect supercell, and band edges in the primitive cell, in our DFT code (160 atoms): 15 s on one H100.", "HISS in our DFT code: both charges' relaxations, the points of both curves, and the searches for lower electronic states (161 atoms): 276 s on one H100.", "HISS relaxation of the perfect supercell, and band edges in the primitive cell, in our DFT code (160 atoms): 33 s on one H200.", "r²SCAN in our DFT code: both charges' relaxations, the points of both curves, and the searches for lower electronic states (161 atoms): 925 s on 32 vCPUs (Intel Xeon).", "r²SCAN relaxation of the perfect supercell, and band edges in the primitive cell, in our DFT code (160 atoms): 17 s on 32 vCPUs (AMD EPYC)."]}